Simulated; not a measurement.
{"fragment": "cyclo[CCHCHCHCH]", "formula": "C5H4", "face": "IrAl(110)", "about": "Part of a network of reactions for the thermal atomic layer deposition of IrAl on itself. The slab was cut from the crystal at rev-vdW-DF2's lattice (a = 3.006 Å), and is 6.5 Å thick, with its lowest 50% of atoms held and Al and Ir outermost. In rev-vdW-DF2 it had the lowest surface energy, by only 1 to 3%, of 8 endings of 5 low-index faces that aren't polar, each in its smallest cell, at chemical potentials midway between those of the film's equilibria with its two neighbouring solids. In rev-vdW-DF2's tests of this slab with Cl, CO and an adatom, a finer k-mesh than the energies' moved an energy of adsorption by up to 0.04 eV (2.2%), a wider cell (where the site was the same) by 0.02 eV (1.0%), and more held layers by 0.08 eV (4.1%), where the percentages are of those energies' mean size.", "method": "Plane-wave PAW DFT. rev-vdW-DF2 made the structures and vibrations, from starts that learned potentials proposed, and r²SCAN+rVV10, optB88-vdW and RPBE are single points on those structures. optB88-vdW is close kin to rev-vdW-DF2, so their agreement shows little, and RPBE has no dispersion, so it binds large fragments too weakly. A star marks what is adsorbed. Each fragment is alone in its cell on a clean face, where a film that grows is crowded and rough. Energies are electronic, with no zero-point energy unless they say so. The slab is Al32Ir32, with its lowest 32 atoms held, in a cell of 1.02 nm² by 22.5 Å, with a dipole correction. Its k-mesh is 2×2 shifted for structures and 3×3 for energies, which are extrapolated from a Gaussian smearing of 0.2 eV. Each energy had a search for lower electronic states. rev-vdW-DF2's also tested for a magnet, and the other methods have spin only where it found one. Free molecules and solids were relaxed in rev-vdW-DF2 too, in cells and meshes of their own, and each method has one cutoff for them and the slab. Atoms count as bonded within 1.22 times the sum of their covalent radii plus 0.1 Å, and hollows of different stacking aren't told apart. Wavenumbers are with the slab held still, so by the reduced mass the stretch of a bond to one of its atoms is too low, by up to about half where that atom is much the lighter.", "search": "The learned potential PET-MAD relaxed 112 starts, which were made by docking it at random sites. It then tried 96 changes to the lowest. Another learned potential relaxed 144 more starts. DFT relaxed 5 of the proposed structures.", "known_errors": ["Against 9 binding energies of H, O and small molecules on Ru, Rh and Ir, derived from measurements, the mean absolute error was 0.33 eV (29% of the mean size) in rev-vdW-DF2, 0.49 (43%) in r²SCAN+rVV10, 0.33 (29%) in optB88-vdW and 0.29 (25%) in RPBE. In rev-vdW-DF2, all of them were too strong. RPBE's error is mostly that of NH₃ and two alkanes, which it binds too weakly or not at all. In rev-vdW-DF2, 7 differences between them of over 0.2 eV (0.61 on average) were 25% off, and 100% had the right sign. So rev-vdW-DF2 missed our pass mark (0.2 eV and 25%, with differences under 50% off and 85% right in sign). Trends between faces are barely tested. No measured case had a halogen, a precursor or a large ligand, or was on Mo or a compound.", "A random 75 early fragments were searched again, about three times as hard and from another seed. In rev-vdW-DF2 that found a state over 0.1 eV lower (3% of a mean formation energy) in 6 of them, by at most 0.8 eV. The larger ones among them had had about 50 to 65 starts on PET-MAD, where later ones have 112."], "formation_energy_eV": {"reaction": "5 CH4(g) → cyclo[CCHCHCHCH]* + 8 H2(g)", "rev-vdW-DF2": 5.72, "r²SCAN+rVV10": 6.4, "optB88-vdW": 5.77, "RPBE": 7.21, "range": "1.49 eV, 24% of their mean size (0.68 eV without RPBE)", "signs": "agree"}, "in_rev-vdW-DF2": {"bonded": "C to 1 Al and 1 Ir; C to 1 Al; C to 1 Ir", "bonds_to_the_slab_Å": {"C1–Ir(s)": [2.1], "C1–Al(s)": [2.26], "C2–Al(s)": [2.33], "C8–Ir(s)": [2.22]}, "own_bonds_Å": {"C1–C2": 1.42, "C2–H3": 1.09, "C2–C4": 1.45, "C4–H5": 1.09, "C4–C6": 1.37, "C6–H7": 1.09, "C1–C8": 1.49, "C6–C8": 1.46, "C8–H9": 1.1}, "bader_charge_e": -0.69, "bader_charges_e": {"C1": -0.38, "C2": -0.25, "H3": 0.04, "C4": -0.04, "H5": 0.04, "C6": -0.07, "H7": 0.04, "C8": -0.12, "H9": 0.03}, "work_function_eV": {"clean": 5.22, "with_it": 4.87}, "d_band_centre_of_the_bonded_atoms_when_clean_eV": -1.69, "largest_move_of_a_slab_atom_Å": 0.17, "wavenumbers_cm-1": "90 107 201 211 241 361 578 605 726 746 793 801 806 885 975 1010 1034 1081 1155 1223 1299 1339 1469 3003 3070 3111 3131", "poses_and_their_eV_above_it_on_the_structures_mesh": [["C to 1 Al and 1 Ir; C to 1 Al; C to 1 Ir", 0.0], ["C to 1 Al; C to 1 Ir (×2)", 0.01], ["C to 1 Al and 1 Ir (×2)", 0.24], ["C to 1 Al and 1 Ir (×2); C to 1 Al; C to 1 Ir (×2)", 0.31], ["C to 2 Al and 1 Ir; C to 1 Al (×2)", 0.42]], "structure_Å": "C1 0.00 0.00 1.59; C2 -1.02 0.73 2.26; H3 -1.13 1.81 2.27; C4 -1.86 -0.17 3.02; H5 -2.72 0.14 3.62; C6 -1.42 -1.45 2.83; H7 -1.80 -2.35 3.31; C8 -0.25 -1.43 1.95; H9 0.61 -2.03 2.27; Al(s) -1.52 0.50 -0.01; Ir(s) 1.18 0.35 -0.10; Ir(s) -0.49 -2.02 -0.17"}, "run_times": ["a search for a fragment's poses with the learned potential PET-MAD (73 atoms): 668 s on 16 vCPUs (Intel Xeon).", "relaxations with a learned potential, and not DFT (73 atoms): 21 s on one shared H100.", "rev-vdW-DF2 relaxation of a slab, 6 runs (64 to 73 atoms): 18 to 338 s each on 16 vCPUs (AMD EPYC, Intel Xeon).", "rev-vdW-DF2 single point on a slab, with a search for lower electronic states, 4 runs (64 to 73 atoms): 18 to 425 s each on 16 vCPUs (AMD EPYC, Intel Xeon).", "r²SCAN+rVV10 single point on a slab, with a search for lower electronic states, 2 runs (64 to 73 atoms): 67 to 71 s each on 16 vCPUs (AMD EPYC).", "optB88-vdW single point on a slab, with a search for lower electronic states, 2 runs (64 to 73 atoms): 24 to 27 s each on 16 vCPUs (AMD EPYC).", "RPBE single point on a slab, with a search for lower electronic states, 2 runs (64 to 73 atoms): 18 to 21 s each on 16 vCPUs (AMD EPYC).", "rev-vdW-DF2 force constants of an adsorbate by finite differences in the DFT code, 2 runs (73 atoms): 613 to 806 s each on 16 vCPUs (Intel Xeon)."]}